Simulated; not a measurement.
{"formula": "Y2NiPtAl4", "space_group": "Amm2", "property": "relaxed structure and formation energy", "method": {"name": "r²SCAN", "program": "dft", "known_error": "On alloys and other crystals with few anions or none in our tests, it missed measured formation enthalpies by 0.05 eV per atom and volumes by 1.5% on average. Its competing phases and elements may have used any of our builds. Put on one zero, their energies agreed within 0.13 meV per atom in nine of ten, but about one magnetic run in fifty ended in another state."}, "notes": ["A learned potential took the relaxation's first steps, and DFT finished it. No distortion of lower symmetry was looked for, except any that an order of spins or orbitals brings, so the crystal may be unstable against one.", "The values with spin–orbit coupling rest on a further run, with no atom moved. All the others leave it out.", "The hull is built from a list of measured and predicted phases of these elements, in the same method. Most of those were relaxed by a learned potential and then loosely by DFT, which in a few left the potential's cell as it was.", "In our tests the cohesive energies of 22 transition metals missed by 0.4 eV per atom on average, and a compound carries its elements' errors in proportion.", "The states at the Fermi level are averaged over about 0.1 eV.", "A label such as Y1 counts that element's sites, in the structure's order.", "The formation energy is relative to hcp Y (ferromagnetic in r²SCAN, unlike the real metal; the moments lower that metal by about 40 meV per Y atom), ferromagnetic fcc Ni, fcc Pt and fcc Al.", "Our list of phases has no other structure of this formula, so none was compared."], "values": {"formation_energy_eV_per_atom": -0.87, "energy_above_hull_meV_per_atom": 10, "cohesive_energy_eV_per_atom": 4.99, "band_gap_eV": 0.0, "states_at_fermi_level_per_eV_per_atom": 0.35, "unenhanced_sommerfeld_coefficient_mJ_per_K2_per_mol_of_atoms": 0.83, "density_g_per_cm3": 6.07, "volume_Å3_per_atom": 18.46, "magnetic_order": "none", "formation_energy_with_spin_orbit_eV_per_atom": -0.868, "band_gap_with_spin_orbit_eV": 0.0, "states_at_fermi_level_with_spin_orbit_per_eV_per_atom": 0.36, "dimensions_of_bonding": 3, "is_polar": true, "nearest_neighbours_Å": {"Ni–Al": 2.44, "Pt–Al": 2.54, "Y–Ni": 2.84, "Y–Pt": 2.89}, "neighbours": {"Y1": "3 Ni (1 at 2.84 and 2 at 3.12 Å), 10 Al (4 at 3.07, 2 at 3.21 and 4 at 3.31 Å) and 2 Y at 3.70 Å", "Y2": "3 Pt (1 at 2.89 and 2 at 3.08 Å), 10 Al (4 at 3.13, 2 at 3.20 and 4 at 3.40 Å) and 2 Y at 3.70 Å", "Ni": "6 Al (2 at 2.44 and 4 at 2.51 Å) and 3 Y (1 at 2.84 and 2 at 3.12 Å)", "Pt": "6 Al (2 at 2.54 and 4 at 2.57 Å) and 3 Y (1 at 2.89 and 2 at 3.08 Å)", "Al1": "2 Ni at 2.51 Å, 1 Pt at 2.54 Å, 3 Al (1 at 2.60 and 2 at 2.92 Å) and 5 Y (2 at 3.13, 1 at 3.21 and 2 at 3.31 Å)", "Al2": "1 Ni at 2.44 Å, 2 Pt at 2.57 Å, 3 Al (1 at 2.82 and 2 at 2.92 Å) and 5 Y (2 at 3.07, 1 at 3.20 and 2 at 3.40 Å) [1 more Al at 3.32 Å]"}, "lowest_mixture_of_other_formulas": [{"formula": "YNiAl2", "space_group": "Cmcm", "share_of_atoms": 0.5, "formation_energy_eV_per_atom": -0.681, "structure_is_from": "the Materials Project"}, {"formula": "YPtAl2", "space_group": "Cmcm", "share_of_atoms": 0.5, "formation_energy_eV_per_atom": -1.08, "structure_is_by_analogy": true}], "energy_above_that_mixture_meV_per_atom": 10}, "structure": {"cell": {"a": 6.916, "b": 4.13, "c": 10.34}, "sites": [["Y", "2a", 0, 0, 0], ["Y", "2b", 0.5, 0, 0.1262], ["Ni", "2a", 0, 0, 0.2744], ["Pt", "2b", 0.5, 0, 0.8471], ["Al", "4c", 0.1883, 0, 0.7167], ["Al", "4c", 0.2961, 0, 0.4036]], "relaxed_in": "r²SCAN", "before_relaxation": {"source": "a calculated one from the Open Quantum Materials Database", "space_group": "Amm2", "cell": {"a": 6.938, "b": 4.149, "c": 10.298}, "sites": [["Y", "2a", 0, 0, 0], ["Y", "2b", 0.5, 0, 0.1295], ["Ni", "2a", 0, 0, 0.2768], ["Pt", "2b", 0.5, 0, 0.8485], ["Al", "4c", 0.189, 0, 0.7143], ["Al", "4c", 0.296, 0, 0.4099]]}}, "notes_on_the_results": {"notes": ["No lower state came from starting with parallel spins."]}, "run_times": {"relaxation_and_ground_state": ["The learned potential PET-OMat, first guess at the structure, which DFT may not use (8 atoms): 9 s on 4 vCPUs (AMD EPYC).", "r²SCAN single point, 5 runs (8 atoms): from 9 s (240 k-points, light settings) to 21 s (240 k-points, spin-polarised, light settings) on 4 vCPUs (AMD EPYC), summing to 83 s.", "r²SCAN relaxation (8 atoms, 300 k-points, 6 steps): 11 s on 16 vCPUs (AMD EPYC).", "r²SCAN single point with band energies (8 atoms, 288 k-points, bands at 261 k-points): 16 s on 16 vCPUs (AMD EPYC).", "r²SCAN single point with density of states (8 atoms, 144 k-points, 1,152-point k-mesh for the density of states): 8 s on 16 vCPUs (AMD EPYC).", "r²SCAN+SOC single point with density of states (8 atoms, 144 k-points, 1,152-point k-mesh for the density of states): 22 s on 16 vCPUs (AMD EPYC).", "Together these used 21 vCPU-minutes."]}}